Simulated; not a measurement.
{"formula": "Rb2PO3F", "space_group": "Pnma", "property": "band gap", "method": {"name": "HSE06, without phonons or spin–orbit coupling, but for the values that name the coupling", "program": "dft"}, "structure": {"cell": {"a": 7.898, "b": 6.116, "c": 10.511}, "sites": [["Rb", "4c", 0.0037, 0.25, 0.2158], ["Rb", "4c", 0.1713, 0.25, 0.5796], ["P", "4c", 0.2421, 0.25, 0.9158], ["O", "4c", 0.3068, 0.25, 0.0511], ["O", "8d", 0.2251, 0.5417, 0.343], ["F", "4c", 0.0346, 0.25, 0.933]], "relaxed_in": "r²SCAN", "starting_structure": "a measured one from the Crystallography Open Database"}, "values": {"band_gap_eV": 6.24, "gap_type": "direct", "valence_top_at": "Γ", "conduction_bottom_at": "Γ", "least_direct_gap_eV": 6.24, "band_gap_with_spin_orbit_eV": 6.24}, "ground_state": {"method": "r²SCAN", "program": "dft", "energy_above_hull_meV_per_atom": 0, "band_gap_eV": 5.19, "magnetic_order": "none"}, "notes_on_the_results": {"notes": ["Spin–orbit coupling doesn't change the gap in r²SCAN on this structure, and so is taken not to change HSE06's."], "on_the_method": {"known_error": "In our tests on 19 crystals other than halides to which it gave over 6 eV, HSE06 missed the measured gap, mostly an edge of absorption, by 0.65 eV on average, and was usually too narrow."}}, "run_times": {"this_property": ["HSE06 single point with band energies (28 atoms, 12 k-points, bands at 7 k-points): 47 s on 16 vCPUs (AMD EPYC).", "r²SCAN+SOC single point with band energies (28 atoms, 24 k-points, with a search for the band edges over many further k-points): 29 s on 16 vCPUs (AMD EPYC).", "Together these used 20 vCPU-minutes.", "Of these, the runs added for a study of the band edges with spin–orbit coupling (methods run: r²SCAN+SOC) used 7.7 vCPU-minutes.", "A calculation may also rest on runs that weren't added for it."]}}